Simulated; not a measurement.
{"what": "The passage of one W atom through monolayer h-BN with a 21.8° tilt boundary of pentagons and heptagons, with B–B bonds.", "series": ["Metals through monolayer h-BN with a 21.8° tilt boundary of pentagons and heptagons, with B–B bonds (the metal changes)", "W through openings in monolayer h-BN (the opening changes)"], "method": "Plane-wave PAW DFT in our DFT code, with a smooth cutoff about 510 eV, Gaussian smearing of 0.01 eV, a dipole correction and a search for lower electronic states at each minimum and top. Structures, and every value that names no other method, are from r²SCAN+rVV10 on Γ alone, at its own lattice constant. The values of HSE06+rVV10, rev-vdW-DF2, RPBE are single points at those structures, and not their own minima or saddles. HSE06's rVV10 has our DFT code's own fitted damping. RPBE has no dispersion. The periodic cell is neutral, with one guest, and the sheet free-standing, with no substrate, metal film or field. Energies are static, with no zero-point or thermal terms, and with collinear spin and no spin–orbit coupling.", "search": "The learned potential PET-MAD-S 1.6 proposed the structures: it dropped the atom on up to ten spots of each face (or of one, where they're alike) and put it at 16 random places in the sheet, all within 2.3 Å of the defect's middle, and relaxed 12 ways through, of which 1 had its minima relaxed in DFT. The minima and tops given here were then relaxed in r²SCAN+rVV10, with every atom free and the cell fixed, the tops by a climbing elastic band. The atom was also dropped into the widest channel in r²SCAN+rVV10 itself. The path is the lowest over all those hops, which may be joined through copies by symmetry. Hops that looked far lower than the highest weren't climbed. No path was tried on which the atom stays behind in place of one of the sheet's, so a lower route may exist.", "lab_check": "The barriers are unchecked, as we found no measured one for a metal's passage through a known opening. Against related measurements, mostly on supported sheets or bulk crystals, r²SCAN+rVV10 missed two of our marks. Taking a top under the free atom's energy plus 0.3 eV as passable, it gave 4 of 5 reported outcomes (3 of them inferred with DFT's help), but not the only one that was blocked, Au at bilayer silica. For K on graphene it gave a binding 46% (0.46 eV) stronger, and a height just over 7% lower, than those on graphite, against marks of 25% and 7%. It met our marks on 6 bond lengths in graphene's holes (1.2% off on average; 4 are EXAFS fits of N-doped carbon powders) and on adatoms' sites and magnetism (5 of 6 right, but not Co's site).", "known_errors": "The search can miss a lower path or minimum. A second one, with other random starts and twice the effort, moved 5 of 58 random cases' barriers by over 0.1 eV: one down by 0.4 eV (53%), and four up by 8 to 14%. Another learned potential led DFT to a barrier over 0.1 eV lower in 2 of 27 (by 4 to 5%), and to such a deeper minimum in 1 of 28 (by 7% of its binding). Cells about twice as large moved 10 barriers by 0.05 eV on average (1.5% of their mean, but 45% of the smallest), and their binding energies by up to 7%, though the cases that depend most on the k-mesh weren't among them. In 4 cases VASP, on the same structures, differed by up to 0.02 eV in the barrier (at most 8%) and up to 0.13 eV in the binding energy (29% of that one).", "definitions": "A minimum counts if the guest has pulled none of the sheet's atoms from its place and lies within 3.1 Å of the defect's axis, or else only where no other was found. A landing is the lowest such one that an atom dropped from that side relaxed into, which can lie within the sheet, or at which the proposed paths stopped at over 0.5 Å from the middle on that side, if the way from there has the same top. A barrier is the path's top over that landing, so it leaves out the energy to get away again afterwards. The binding energy is the free atom's and the empty sheet's, less that of the deepest minimum that counts, which needn't lie on the path. A height is over the sheet's middle plane, as that lies about the atom. The solid metal is bcc W.", "empty_sheet": {"cell": "B48N48", "unstrained_lattice_constant_A": 2.499, "faces_are_alike": false, "widest_straight_channel_radius_to_the_nuclei_A": 1.59, "buckling_A": 2.13, "cell_moment_muB": {"r²SCAN+rVV10": 0.0, "HSE06+rVV10": 0.0, "rev-vdW-DF2": 0.0, "RPBE": 0.0}, "highest_filled_and_lowest_empty_level_from_the_upper_vacuum_eV": {"r²SCAN+rVV10": [-5.38, -2.05], "HSE06+rVV10": [-5.95, -1.81]}, "about": "The cell holds two opposed boundaries, 9.7 Å apart, and its sides were relaxed before the guest came. The second has the other element's like bonds, and the levels can be its."}, "free_atom_moment_muB": {"r²SCAN+rVV10": 6.0, "HSE06+rVV10": 6.0, "rev-vdW-DF2": 6.0, "RPBE": 6.0}, "outcome": "In r²SCAN+rVV10 the cell's moment is 6 μB at the upper landing and 0 at the top, so the barrier assumes that the spin changes freely on the way.", "energies": {"barrier_from_above_eV": {"r²SCAN+rVV10": 1.65, "HSE06+rVV10": 1.84, "rev-vdW-DF2": 0.99, "RPBE": 1.31}, "barrier_from_below_eV": {"r²SCAN+rVV10": 1.46, "HSE06+rVV10": 1.67, "rev-vdW-DF2": 0.76, "RPBE": 0.91}, "binding_energy_eV": {"r²SCAN+rVV10": 0.96, "HSE06+rVV10": 0.9, "rev-vdW-DF2": 1.03, "RPBE": 0.57}, "top_over_the_free_atom_eV": {"r²SCAN+rVV10": 0.68, "HSE06+rVV10": 0.95, "rev-vdW-DF2": -0.04, "RPBE": 0.74}, "deepest_minimum_over_the_solid_metal_eV": {"r²SCAN+rVV10": 7.4}, "top_over_the_solid_metal_eV": {"r²SCAN+rVV10": 9.04}, "deepest_minimum_over_an_adatom_on_the_perfect_sheet_eV": {"r²SCAN+rVV10": -0.62, "HSE06+rVV10": -0.57, "rev-vdW-DF2": -0.68, "RPBE": -0.68}, "top_over_an_adatom_on_the_perfect_sheet_eV": {"r²SCAN+rVV10": 1.03, "HSE06+rVV10": 1.27, "rev-vdW-DF2": 0.31, "RPBE": 0.62}}, "agreement": {"barrier_from_above": "The 4 functionals span 0.85 eV (52% of r²SCAN+rVV10's value), and agree on the sign.", "binding_energy": "The 4 functionals span 0.46 eV (48% of r²SCAN+rVV10's value), and agree on the sign.", "top_over_the_free_atom": "The 4 functionals span 0.99 eV (146% of r²SCAN+rVV10's value), and differ in sign."}, "rates": {"about": "log₁₀ of the passages a second of an atom at the upper landing, by Arrhenius's law with an assumed, and not calculated, attempt frequency of 10¹³ per second. It leaves out getting away on the far side, and the atom's leaving by easier ways.", "at_100_C": {"r²SCAN+rVV10": -9.3, "HSE06+rVV10": -11.9, "rev-vdW-DF2": -0.4, "RPBE": -4.7, "spread_in_decades": 11.5}, "at_400_C": {"r²SCAN+rVV10": 0.6, "HSE06+rVV10": -0.8, "rev-vdW-DF2": 5.6, "RPBE": 3.2, "spread_in_decades": 6.4}}, "landing_from_above": {"height_A": 2.48, "nearest_neighbours_A": {"B": [2.46, 2.46]}, "guest_hirshfeld_moment_muB": 5.12, "guest_bader_charge_e": 0.25, "largest_move_of_a_sheet_atom_A": 0.08, "cell_moment_muB": {"r²SCAN+rVV10": 6.0, "HSE06+rVV10": 6.0, "rev-vdW-DF2": 6.0, "RPBE": 6.0}, "highest_filled_and_lowest_empty_level_from_the_upper_vacuum_eV": {"r²SCAN+rVV10": [-4.23, -2.63], "HSE06+rVV10": [-4.58, -2.63]}}, "landing_from_below": {"height_A": -2.24, "nearest_neighbours_A": {"B": [2.5, 2.5]}, "guest_hirshfeld_moment_muB": 5.09, "guest_bader_charge_e": 0.26, "largest_move_of_a_sheet_atom_A": 0.07, "cell_moment_muB": {"r²SCAN+rVV10": 6.0, "HSE06+rVV10": 6.0, "rev-vdW-DF2": 6.0, "RPBE": 6.0}, "highest_filled_and_lowest_empty_level_from_the_upper_vacuum_eV": {"r²SCAN+rVV10": [-4.36, -2.84], "HSE06+rVV10": [-4.88, -2.63]}}, "top_of_the_path": {"height_A": 0.11, "nearest_neighbours_A": {"N": [1.9, 2.1, 2.43], "B": [1.94, 2.07, 2.11, 2.34]}, "guest_hirshfeld_moment_muB": 0.21, "guest_bader_charge_e": 0.91, "sheet_bonds_opened": ["B–N from 1.52 to 3.07 Å"], "largest_move_of_a_sheet_atom_A": 1.58, "cell_moment_muB": {"r²SCAN+rVV10": 0.0, "HSE06+rVV10": 0.0, "rev-vdW-DF2": 0.0, "RPBE": 0.0}, "highest_filled_and_lowest_empty_level_from_the_upper_vacuum_eV": {"r²SCAN+rVV10": [-4.21, -3.04], "HSE06+rVV10": [-4.57, -2.79]}, "energy_of_bending_the_sheet_alone_eV": 6.57}, "path": {"about": "From above to below, in r²SCAN+rVV10. Energies count from the landing from above, and the images' include the smearing's entropy.", "steps": [{"minimum_eV": 0.0, "height_A": 2.48, "nearest_neighbours_A": {"B": [2.46, 2.46]}}, {"hop": "climbed", "top_eV": 0.32, "images_height_A": [2.48, 2.47, 2.38, 2.26, 2.3], "images_eV": [0.0, 0.0, 0.32, 0.06, 0.04], "images_cell_moment_muB": [6.0, 6.0, 6.0, 4.0, 4.0]}, {"minimum_eV": 0.04, "height_A": 2.3, "nearest_neighbours_A": {"B": [2.13, 2.14]}}, {"hop": "climbed", "top_eV": 0.56, "images_height_A": [2.3, 1.82, 1.65, 1.51, 1.49], "images_eV": [0.04, 0.07, 0.56, 0.38, 0.29], "images_cell_moment_muB": [4.0, 2.0, 2.0, 2.0, 2.0]}, {"minimum_eV": 0.29, "height_A": 1.49, "nearest_neighbours_A": {"N": [1.94, 2.21], "B": [1.99, 2.17]}}, {"hop": "climbed", "top_eV": 1.65, "images_height_A": [1.49, 1.29, 0.11, -0.76, -1.15, -1.18, -1.56], "images_eV": [0.29, 0.95, 1.65, 1.18, 0.92, 0.92, 0.74], "images_cell_moment_muB": [2.0, 2.0, 0.0, 0.0, 2.0, 2.0, 4.0]}, {"minimum_eV": 0.74, "height_A": -1.56, "nearest_neighbours_A": {"N": [2.03], "B": [2.1, 2.53, 2.55, 2.59]}}, {"hop": "climbed", "top_eV": 0.83, "images_height_A": [-1.56, -1.62, -1.75, -1.78, -2.12, -2.24], "images_eV": [0.74, 0.77, 0.77, 0.83, 0.25, 0.19], "images_cell_moment_muB": [4.0, 4.0, 4.0, 4.0, 6.0, 6.0]}, {"minimum_eV": 0.19, "height_A": -2.24, "nearest_neighbours_A": {"B": [2.5, 2.5]}}], "crosses_this_far_from_the_axis_A": 0.4}, "structures": {"about": "Cartesian positions in Å, from r²SCAN+rVV10, of the guest and of 24 of the sheet's atoms about its way.", "cell": [[13.252, 0.0, 0.0], [0.0, 19.331, 0.0], [0.0, 0.0, 14.0]], "empty": ["N 2.84 1.18 1.08", "B 0.93 -3.14 0.40", "B 1.44 0.83 1.02", "B 1.44 -0.83 1.02", "N 0.45 -1.79 0.70", "B 3.67 0.00 1.03", "N 2.84 -1.18 1.08", "N 2.35 -3.44 0.35", "B 3.33 -2.42 0.64", "B -0.96 -1.41 0.66", "N -3.78 -1.18 1.08", "B -3.30 -2.42 0.64", "N -1.87 -2.55 0.48", "B -2.95 0.00 1.03", "N -1.51 0.00 0.80", "N -3.78 1.18 1.08", "B -3.30 2.42 0.64", "N 0.00 -4.20 0.11", "B -1.41 -3.88 0.17", "N -1.87 2.55 0.48", "B -1.41 3.88 0.17", "N 0.45 1.79 0.70", "B -0.96 1.41 0.66", "B 0.93 3.14 0.40"], "landing_from_above": ["W 0.80 -0.01 3.33", "N 2.85 1.17 1.12", "B 0.93 -3.13 0.37", "B 1.44 0.84 1.11", "B 1.44 -0.84 1.10", "N 0.44 -1.79 0.69", "B 3.68 0.00 1.05", "N 2.85 -1.18 1.12", "N 2.35 -3.43 0.33", "B 3.33 -2.41 0.64", "B -0.96 -1.41 0.66", "N -3.78 -1.18 1.10", "B -3.30 -2.41 0.64", "N -1.87 -2.54 0.46", "B -2.95 0.00 1.05", "N -1.51 0.00 0.81", "N -3.78 1.18 1.10", "B -3.30 2.41 0.65", "N 0.00 -4.19 0.08", "B -1.41 -3.88 0.15", "N -1.87 2.54 0.47", "B -1.41 3.88 0.16", "N 0.44 1.79 0.70", "B -0.96 1.41 0.67", "B 0.93 3.13 0.39"], "landing_from_below": ["W 1.20 -0.02 -1.38", "N 2.85 1.18 1.06", "B 0.93 -3.16 0.44", "B 1.45 0.83 0.96", "B 1.45 -0.82 0.97", "N 0.44 -1.81 0.72", "B 3.69 0.00 1.02", "N 2.85 -1.17 1.09", "N 2.35 -3.45 0.40", "B 3.33 -2.42 0.68", "B -0.97 -1.41 0.68", "N -3.78 -1.17 1.10", "B -3.30 -2.42 0.67", "N -1.88 -2.56 0.51", "B -2.95 0.00 1.03", "N -1.51 0.00 0.81", "N -3.78 1.18 1.07", "B -3.30 2.42 0.63", "N 0.00 -4.21 0.16", "B -1.41 -3.90 0.21", "N -1.88 2.56 0.46", "B -1.41 3.89 0.16", "N 0.44 1.81 0.69", "B -0.97 1.42 0.66", "B 0.93 3.16 0.39"], "top_of_the_path": ["W -0.34 -0.27 1.47", "N 2.83 1.15 1.14", "B 1.04 -3.38 0.75", "B 1.41 0.90 1.37", "B 1.59 -1.03 1.47", "N 0.59 -2.15 1.35", "B 3.70 0.00 1.05", "N 2.96 -1.22 1.25", "N 2.44 -3.53 0.48", "B 3.41 -2.46 0.72", "B -0.89 -2.12 1.67", "N -3.70 -1.13 1.42", "B -3.27 -2.52 1.18", "N -1.89 -3.02 1.33", "B -3.02 0.23 1.60", "N -1.76 0.79 2.14", "N -3.87 1.28 1.08", "B -3.39 2.57 0.73", "N 0.04 -4.39 0.46", "B -1.39 -4.18 0.65", "N -1.98 2.89 0.84", "B -1.46 4.09 0.27", "N 0.39 2.05 1.26", "B -1.12 1.94 1.44", "B 0.89 3.27 0.63"]}, "run_times": ["relaxation with r²SCAN+rVV10 in our DFT code (2 atoms): 4 s on 8 vCPUs (AMD EPYC).", "starting structures, relaxed by the learned potential PET-MAD-S 1.6 (96 atoms): 117 s on 4 vCPUs (AMD EPYC).", "relaxation with r²SCAN+rVV10 in our DFT code (96 atoms): 33 s on 16 vCPUs (AMD EPYC).", "r²SCAN+rVV10 relaxations in our DFT code, with searches for lower electronic states, 14 runs (96 to 97 atoms): 25 to 985 s each on 16 vCPUs (AMD EPYC, Intel Xeon).", "a search for resting places and paths, by the learned potential PET-MAD-S 1.6 (97 atoms): 1,783 s on 8 vCPUs (AMD EPYC).", "r²SCAN+rVV10 climbing elastic band in our DFT code, with a search for lower electronic states at its top, 4 runs (97 atoms): 991 to 2,449 s each on 16 vCPUs (AMD EPYC, Intel Xeon).", "single points in our DFT code, with searches for lower electronic states, by r²SCAN+rVV10, rev-vdW-DF2, RPBE, 5 runs (1 to 97 atoms): 49 to 373 s each on 16 vCPUs (AMD EPYC, Intel Xeon).", "HSE06+rVV10 single point in our DFT code, started from r²SCAN+rVV10's, with searches for lower electronic states, 5 runs (1 to 97 atoms): 18 to 39 s each on one H200.", "single points in our DFT code, with searches for lower electronic states, by r²SCAN+rVV10 (96 atoms): 66 s on 16 vCPUs (AMD EPYC).", "r²SCAN+rVV10 relaxation of the solid metal in our DFT code (1 atoms): 9 s on 8 vCPUs (AMD EPYC)."]}